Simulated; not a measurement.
{"formula": "Sr3Ga2P4", "space_group": "C2/c", "property": "point defect", "of": {"defect": "Si on Ga's site"}, "method": {"name": "r²SCAN supercell at one k-point, searched from several starting structures in PBEsol, corrected for its size, and set against HSE06's band edges", "program": "VASP 6.6.1, with our DFT code for the band edges and the permittivity, and pydefect 0.10.1 for the correction", "known_error": "Twenty donors' levels were 0.15 eV from measured ones on average, but the seven deeper than 0.1 eV were 0.4 off and the worst 1.4; formation energies were 0.5 eV off for Schottky and Frenkel pairs, nearly all in halides, and a like calculation of neutral oxygen vacancies was 0.8 eV off."}, "notes": ["Charges from +1 to −1 were calculated, in a supercell of 54 atoms whose images lie 10.2 Å apart. There, at one mean-value k-point, away from Γ, VASP relaxed eleven defect structures with PBEsol, and then, with r²SCAN, the best at each charge that the defect held. A relaxation stops, often at its first step in the second functional, once it is predicted to gain under 4 meV more in the first or 8 meV in the second, and that gain is counted. One that runs out of steps may have up to 50 meV left. The size correction (after Kumagai and Oba) uses a static permittivity of 14.8 to 18.5 by axis.", "The remaining notes are on the crystal's structure and ground state.", "The gap in r²SCAN is typically 20 to 30% too narrow, by our tests."], "caution": "Some of these results are doubtful; see the notes after them.", "structure": {"cell": {"a": 13.201, "b": 10.219, "c": 6.661, "beta": 90.41}, "sites": [["Sr", "4e", 0, 0.1003, 0.25], ["Sr", "8f", 0.1235, 0.3712, 0.5393], ["Ga", "8f", 0.2037, 0.1205, 0.9174], ["P", "8f", 0.1194, 0.3231, 0.0224], ["P", "8f", 0.1581, 0.0817, 0.5757]], "relaxed_in": "r²SCAN", "starting_structure": "a calculated one from the Materials Project"}, "values": {"host_band_gap_eV": 1.77, "stable_charges": [1, 0, -1], "transition_levels": [{"charges": "+1/0", "above_valence_band_eV": 1.55, "below_conduction_band_eV": 0.22}, {"charges": "0/-1", "above_valence_band_eV": 1.59, "below_conduction_band_eV": 0.19}], "formation_energy_with_fermi_level_at_valence_band_top_eV": {"+1": -0.34, "0": 1.21, "-1": 2.79}, "formation_energy_with_fermi_level_in_mid_gap_eV": 0.54, "growth_for_these_energies": {"favours_the_defect": "most", "chemical_potentials_from_elements_at_0_K_eV": {"Si": -0.1, "Ga": -0.17}, "in_equilibrium_with": ["solid Sr₃Si₂P₄ (structure by analogy)"]}, "unpaired_electrons": {"+1": 0, "0": 1, "-1": 0}, "capture_of_a_carrier": {"charge_before": 0, "captures": "hole", "zero_phonon_line_eV": 1.55, "relaxation_energy_eV": 0.22, "mean_phonon_energy_meV": 26, "huang_rhys_factor": 8.5, "classical_barrier_to_nonradiative_capture_eV": 2.01, "emission_peak_if_radiative_eV": 1.33, "emission_width_at_300_K_eV": 0.26}}, "ground_state": {"method": "r²SCAN", "program": "our DFT code", "energy_above_hull_meV_per_atom": 0, "magnetic_order": "none"}, "notes_on_the_results": {"notes": ["Aligned by the mean electrostatic potential, HSE06's valence-band top lies 0.24 eV below r²SCAN's, and its conduction-band bottom 0.11 eV above r²SCAN's, whose gap is 1.42 eV with the supercell's settings. Unless it is said below, a deep level stays put while those edges move, so its depth changes by that edge's shift.", "At a charge of +1, it has 4 P at 2.26 to 2.30 Å, where Ga had 4 P at 2.38 to 2.45 Å. At a charge of 0, with one unpaired electron and 34% of the atoms' spin on one Si and one Ga, it has 4 P at 2.28 to 2.37 Å, where Ga had 4 P at 2.38 to 2.45 Å. At a charge of −1, it has 3 P at 2.27 to 2.30 Å, where Ga had 4 P at 2.38 to 2.45 Å (of which 1 P is now 3.15 Å away).", "At a charge of 0 the defect can capture a hole from the valence-band top, which frees 1.55 eV. The atoms then move, by 2.5 amu^½ Å in mass-weighted distance, and give 0.22 eV to phonons, so the emission peaks at 1.33 eV. Of that relaxation, 0.09 eV is the correction for the cell's size, mostly for the ions' polarisation beyond it. The motion and its forces are only those within the cell. By the forces that set off that motion, the phonons' mean energy is 26 meV, and so the Huang–Rhys factor is 8.5. That makes the band 0.18 eV wide at half its height in the cold, and 0.26 eV at 300 K. The two states' parabolas cross 2.0 eV up, which is the classical barrier to capture without light. Any error in HSE06's gap passes into these energies. Stiff modes rule the phonons' mean energy, so the Huang–Rhys factor is a lower bound. In our tests in GaN, this method's emission peaks were 0.15 to 0.9 eV too low.", "With the Fermi level less than 0.34 eV above the valence-band top its energy is below zero, so it would form until it had pushed the Fermi level back.", "The charge 0 is stable by only 0.02 eV, which is within this method's error, so it may not be stable at all. Only the nearest neighbours are listed, so longer bonds may be left out.", "The remaining notes are on the crystal's structure and ground state.", "Learned potentials relaxed some other structures of this formula and put them higher, and DFT didn't calculate them, so one may still be lower."]}, "run_times": {"this_property": ["Our DFT code, r²SCAN single point (18 atoms, 24 k-points): 11 s on 4 vCPUs (AMD EPYC).", "Our DFT code, HSE06 single point with band energies (18 atoms, 36 k-points, bands at 4 k-points): 2.8 min on 32 vCPUs (AMD EPYC).", "Our DFT code, r²SCAN single point with band energies (18 atoms, 50 k-points, bands at 4 k-points): 15 s on 4 vCPUs (AMD EPYC).", "Our DFT code, r²SCAN DFPT Γ-point phonons, permittivity and Born charges with their ground state (18 atoms, 32 k-points, further k-points of its own for the field's response): 2.4 min on 16 vCPUs (AMD EPYC).", "pydefect, finite-size charge corrections, 12 runs: 3 s each on 4 vCPUs (AMD EPYC), summing to 36 s.", "Its runs, timed or not, include those on the perfect crystal, and any on an element, but not those behind its hull of competing phases."]}}